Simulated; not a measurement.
{"formula": "Y2Fe3Sn5", "space_group": "C2/m", "property": "relaxed structure and formation energy", "method": {"name": "r²SCAN", "program": "dft", "known_error": "On magnetic metals in our tests, it missed measured formation enthalpies by 0.08 eV per atom and volumes by 2% on average. Its competing phases and elements may have used any of our builds. Put on one zero, their energies agreed within 0.13 meV per atom in nine of ten, but about one magnetic run in fifty ended in another state."}, "notes": ["The values with spin–orbit coupling rest on a further run, with no atom moved and the spins started along c. All the others leave it out.", "The hull is built from a list of measured and predicted phases of these elements, in the same method. Most of those were relaxed by a learned potential and then loosely by DFT, which in a few left the potential's cell as it was.", "In our tests the cohesive energies of 22 transition metals missed by 0.4 eV per atom on average, and a compound carries its elements' errors in proportion.", "The states at the Fermi level are averaged over about 0.1 eV.", "A label such as Y1 counts that element's sites, in the structure's order.", "The formation energy is relative to hcp Y (ferromagnetic in r²SCAN, unlike the real metal; the moments lower that metal by about 40 meV per Y atom), ferromagnetic bcc Fe and grey Sn.", "Our list of phases has no other structure of this formula, so none was compared.", "r²SCAN puts the magnetic metals Cr, Fe and Co too low in energy beside many of their compounds, so one that has been made can seem unstable, most of all where that element is among its competing phases. In our tests, the formation energies of CoSb, Co₂P, Zr₂Co, HfCo₂, FeGe, FeSi and Cr₃Si lay about 0.1 to 0.2 eV per atom above measured ones, but those of Pt's alloys with Cr or Fe (CrPt₃, FePt, FePt₃ and Fe₃Pt) lay about as far below. r²SCAN puts grey tin, the reference for Sn, about 0.1 eV per atom too far below white tin, the metal (against the real difference in Mehl et al., arXiv:2010.07168). So a metal's formation energy can be about 0.1 eV too high for each Sn atom, as our fit to measured intermetallics also finds, with a wide scatter. That changes its energy above the hull only where elemental Sn is a competing phase.", "r²SCAN can give a metal moments that are too large, or that the real one lacks, and can choose the wrong order."], "values": {"formation_energy_eV_per_atom": -0.171, "energy_above_hull_meV_per_atom": 213, "cohesive_energy_eV_per_atom": 4.02, "band_gap_eV": 0.0, "states_at_fermi_level_per_eV_per_atom": 0.42, "unenhanced_sommerfeld_coefficient_mJ_per_K2_per_mol_of_atoms": 1.0, "density_g_per_cm3": 7.38, "volume_Å3_per_atom": 21.13, "magnetic_order": "antiferromagnetic", "kind_of_order_is_decided_in_this_method": true, "net_moment_μB_per_formula_unit": 0.0, "formation_energy_with_spin_orbit_eV_per_atom": -0.171, "band_gap_with_spin_orbit_eV": 0.0, "states_at_fermi_level_with_spin_orbit_per_eV_per_atom": 0.43, "dimensions_of_bonding": 3, "is_polar": false, "nearest_neighbours_Å": {"Fe–Fe": 2.49, "Fe–Sn": 2.52, "Y–Sn": 3.19}, "neighbours": {"Y1": "10 Sn at 3.20 to 3.71 Å and 6 Fe at 3.21 to 3.56 Å", "Y2": "10 Sn at 3.19 to 3.47 Å and 4 Fe (1 at 3.25, 1 at 3.28 and 2 at 3.48 Å)", "Fe1": "1 Fe at 2.49 Å, 6 Sn (2 at 2.70, 2 at 2.77 and 2 at 2.81 Å) and 2 Y at 3.56 Å", "Fe2": "5 Sn (1 at 2.52, 2 at 2.57 and 2 at 2.60 Å), 4 Y (1 at 3.21, 1 at 3.28 and 2 at 3.48 Å) and 2 Fe at 3.49 Å", "Fe3": "5 Sn (1 at 2.55, 2 at 2.61 and 2 at 2.63 Å) and 4 Y (1 at 3.25, 1 at 3.30 and 2 at 3.46 Å)", "Sn1": "4 Fe (2 at 2.60 and 2 at 2.63 Å), 2 Sn at 3.06 and 3.10 Å and 4 Y (2 at 3.47 and 2 at 3.55 Å)", "Sn2": "3 Fe (1 at 2.52 and 2 at 2.70 Å), 2 Sn at 3.03 Å and 4 Y (1 at 3.20, 2 at 3.31 and 1 at 3.40 Å)", "Sn3": "3 Fe (1 at 2.55 and 2 at 2.81 Å), 2 Sn at 3.05 Å and 4 Y (1 at 3.19, 2 at 3.34 and 1 at 3.71 Å)", "Sn4": "3 Fe (1 at 2.57, 1 at 2.61 and 1 at 2.77 Å), 4 Sn at 3.03 to 3.09 Å and 4 Y at 3.21 to 3.42 Å"}, "shortest_distances_of_other_pairs_Å": {"Y–Y": 3.96}, "lowest_mixture_of_other_formulas": [{"formula": "Y2Sn5", "space_group": "Pmmn", "share_of_atoms": 0.7, "formation_energy_eV_per_atom": -0.549, "structure_is_by_analogy": true}, {"formula": "Fe", "share_of_atoms": 0.3}], "energy_above_that_mixture_meV_per_atom": 213}, "structure": {"cell": {"a": 16.653, "b": 6.159, "c": 10.366, "beta": 127.34}, "sites": [["Y", "4i", 0.1496, 0, 0.8871], ["Y", "4i", 0.3429, 0, 0.5706], ["Fe", "4g", 0, 0.2019, 0], ["Fe", "4i", 0.1486, 0, 0.5768], ["Fe", "4i", 0.3544, 0, 0.2681], ["Sn", "4h", 0, 0.2518, 0.5], ["Sn", "4i", 0.0877, 0, 0.2872], ["Sn", "4i", 0.4278, 0, 0.1124], ["Sn", "8j", 0.2083, 0.2494, 0.2057]], "relaxed_in": "r²SCAN", "before_relaxation": {"source": "a guess, made by putting other elements into a known structure and scaling its cell", "space_group": "Ibam", "cell": {"a": 10.28, "b": 12.484, "c": 6.277}, "sites": [["Y", "8j", 0.2382, 0.3602, 0], ["Fe", "4a", 0, 0, 0.25], ["Fe", "8j", 0.1087, 0.634, 0], ["Sn", "4b", 0.5, 0, 0.25], ["Sn", "8g", 0, 0.2382, 0.25], ["Sn", "8j", 0.1593, 0.0924, 0]]}}, "notes_on_the_results": {"notes": ["DFT reaches this structure both by itself and after a learned potential has taken the relaxation's first steps. No distortion of lower symmetry was looked for, except any that an order of spins or orbitals brings, so the crystal may be unstable against one.", "The crystal's relaxation began in space group Ibam with 20 atoms in the primitive cell, and didn't keep that symmetry."]}, "run_times": {"relaxation_and_ground_state": ["The learned potential PET-OMat, first guess at the structure, which DFT may not use (20 atoms): 7 s on 4 vCPUs (AMD EPYC).", "r²SCAN single point, 2 runs (20 atoms, 24 k-points, spin-polarised): 52 to 54 s each on 4 vCPUs (Intel Xeon).", "r²SCAN single point, 29 runs: from 5 s (20 atoms, 135 k-points, light settings) to 5.5 min (40 atoms, 80 k-points, spin-polarised, light settings) on 16 vCPUs, summing to 50 min.", "r²SCAN relaxation, 7 runs (spin-polarised): from 19 s (20 atoms, 45 k-points, 2 steps) to 2.7 min (40 atoms, 54 k-points, 7 steps) on 16 vCPUs, summing to 11 min.", "r²SCAN single point, 2 runs (20 atoms, spin-polarised, light settings): 2.5 min (96 k-points) and 3.3 min (135 k-points) on 16 vCPUs (Intel Xeon).", "r²SCAN single point with band energies (40 atoms, 128 k-points, bands at 89 k-points, spin-polarised): 7.2 min on 16 vCPUs (Intel Xeon).", "r²SCAN single point with density of states (40 atoms, 30 k-points, 240-point k-mesh for the density of states, spin-polarised): 50 s on 16 vCPUs (AMD EPYC).", "r²SCAN+SOC single point with density of states (40 atoms, 30 k-points, 240-point k-mesh for the density of states): 4.3 min on 16 vCPUs (AMD EPYC).", "Together these used 21 vCPU-hours."]}}